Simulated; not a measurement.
{"what": "The passage of one Zn atom through monolayer h-BN with a four-atom hole (one N and its three neighbours) whose 6 rim atoms are replaced by O.", "series": ["Metals through monolayer h-BN with a four-atom hole (one N and its three neighbours) whose 6 rim atoms are replaced by O (the metal changes)", "Zn through openings in monolayer h-BN (the opening changes)"], "method": "Plane-wave PAW DFT in our DFT code, with a smooth cutoff about 540 eV, Gaussian smearing of 0.01 eV, a dipole correction and a search for lower electronic states at each minimum and top. Structures, and every value that names no other method, are from r²SCAN+rVV10 on Γ alone, at its own lattice constant. The values of HSE06+rVV10, rev-vdW-DF2, RPBE are single points at those structures, and not their own minima or saddles. HSE06's rVV10 has our DFT code's own fitted damping. RPBE has no dispersion. The periodic cell is neutral, with one guest, and the sheet free-standing, with no substrate, metal film or field. Energies are static, with no zero-point or thermal terms, and with collinear spin and no spin–orbit coupling.", "search": "The learned potential PET-MAD-S 1.6 proposed the structures: it dropped the atom on up to ten spots of each face (or of one, where they're alike) and put it at 16 random places in the sheet, all within 3.1 Å of the defect's middle, and relaxed 2 ways through, of which 1 had its minima relaxed in DFT. The minima and tops given here were then relaxed in r²SCAN+rVV10, with every atom free and the cell fixed, the tops by a climbing elastic band. The atom was also dropped into the widest channel in r²SCAN+rVV10 itself. The path is the lowest over all those hops, which may be joined through copies by symmetry. Hops that looked far lower than the highest weren't climbed. No path was tried on which the atom stays behind in place of one of the sheet's, so a lower route may exist.", "lab_check": "The barriers are unchecked, as we found no measured one for a metal's passage through a known opening. Against related measurements, mostly on supported sheets or bulk crystals, r²SCAN+rVV10 missed two of our marks. Taking a top under the free atom's energy plus 0.3 eV as passable, it gave 4 of 5 reported outcomes (3 of them inferred with DFT's help), but not the only one that was blocked, Au at bilayer silica. For K on graphene it gave a binding 46% (0.46 eV) stronger, and a height just over 7% lower, than those on graphite, against marks of 25% and 7%. It met our marks on 6 bond lengths in graphene's holes (1.2% off on average; 4 are EXAFS fits of N-doped carbon powders) and on adatoms' sites and magnetism (5 of 6 right, but not Co's site).", "known_errors": "The search can miss a lower path or minimum. A second one, with other random starts and twice the effort, moved 5 of 58 random cases' barriers by over 0.1 eV: one down by 0.4 eV (53%), and four up by 8 to 14%. Another learned potential led DFT to a barrier over 0.1 eV lower in 2 of 27 (by 4 to 5%), and to such a deeper minimum in 1 of 28 (by 7% of its binding). Cells about twice as large moved 10 barriers by 0.05 eV on average (1.5% of their mean, but 45% of the smallest), and their binding energies by up to 7%, though the cases that depend most on the k-mesh weren't among them. In 4 cases VASP, on the same structures, differed by up to 0.02 eV in the barrier (at most 8%) and up to 0.13 eV in the binding energy (29% of that one).", "definitions": "A minimum counts if the guest has pulled none of the sheet's atoms from its place and lies within 3.9 Å of the defect's axis, or else only where no other was found. A landing is the lowest such one that an atom dropped from that side relaxed into, which can lie within the sheet, or at which the proposed paths stopped at over 0.5 Å from the middle on that side, if the way from there has the same top. A barrier is the path's top over that landing, so it leaves out the energy to get away again afterwards. The binding energy is the free atom's and the empty sheet's, less that of the deepest minimum that counts, which needn't lie on the path. A height is over the sheet's middle plane, as that lies about the atom. The solid metal is hcp Zn.", "empty_sheet": {"cell": "B33O6N29", "unstrained_lattice_constant_A": 2.499, "faces_are_alike": true, "widest_straight_channel_radius_to_the_nuclei_A": 2.56, "buckling_A": 0.01, "cell_moment_muB": {"r²SCAN+rVV10": 0.0, "HSE06+rVV10": 0.0, "rev-vdW-DF2": 0.0, "RPBE": 0.0}, "highest_filled_and_lowest_empty_level_from_the_upper_vacuum_eV": {"r²SCAN+rVV10": [-6.24, -0.85], "HSE06+rVV10": [-6.8, -1.04]}, "about": "This is the lowest form that was found from starts near the plain cut. One whose atoms have hopped to other sites could be lower.", "largest_move_as_the_opening_relaxed_A": 0.1}, "free_atom_moment_muB": {"r²SCAN+rVV10": 0.0, "HSE06+rVV10": 0.0, "rev-vdW-DF2": 0.0, "RPBE": 0.0}, "energies": {"barrier_from_above_eV": {"r²SCAN+rVV10": 1.29, "HSE06+rVV10": 1.35, "rev-vdW-DF2": 1.44, "RPBE": 1.86}, "binding_energy_eV": {"r²SCAN+rVV10": 0.2, "HSE06+rVV10": 0.18, "rev-vdW-DF2": 0.14, "RPBE": -0.13}, "top_over_the_free_atom_eV": {"r²SCAN+rVV10": 1.09, "HSE06+rVV10": 1.17, "rev-vdW-DF2": 1.3, "RPBE": 1.99}, "deepest_minimum_over_the_solid_metal_eV": {"r²SCAN+rVV10": 1.49}, "top_over_the_solid_metal_eV": {"r²SCAN+rVV10": 2.78}, "deepest_minimum_over_an_adatom_on_the_perfect_sheet_eV": {"r²SCAN+rVV10": -0.06, "HSE06+rVV10": -0.04, "rev-vdW-DF2": -0.02, "RPBE": 0.03}, "top_over_an_adatom_on_the_perfect_sheet_eV": {"r²SCAN+rVV10": 1.23, "HSE06+rVV10": 1.31, "rev-vdW-DF2": 1.42, "RPBE": 1.89}}, "agreement": {"barrier_from_above": "The 4 functionals span 0.57 eV (44% of r²SCAN+rVV10's value), and agree on the sign.", "binding_energy": "The 4 functionals span 0.33 eV (165% of r²SCAN+rVV10's value), and differ in sign.", "top_over_the_free_atom": "The 4 functionals span 0.90 eV (83% of r²SCAN+rVV10's value), and agree on the sign."}, "rates": {"about": "log₁₀ of the passages a second of an atom at the upper landing, by Arrhenius's law with an assumed, and not calculated, attempt frequency of 10¹³ per second. It leaves out getting away on the far side, and the atom's leaving by easier ways.", "at_100_C": {"r²SCAN+rVV10": -4.4, "HSE06+rVV10": -5.2, "rev-vdW-DF2": -6.4, "RPBE": -12.1, "spread_in_decades": 7.7}, "at_400_C": {"r²SCAN+rVV10": 3.3, "HSE06+rVV10": 2.9, "rev-vdW-DF2": 2.2, "RPBE": -0.9, "spread_in_decades": 4.3}}, "landing_from_above": {"height_A": 2.23, "nearest_neighbours_A": {"O": [3.4, 3.4, 3.4, 3.4, 3.4, 3.4], "B": [3.68, 3.68, 3.68]}, "guest_hirshfeld_moment_muB": 0.0, "guest_bader_charge_e": 0.04, "largest_move_of_a_sheet_atom_A": 0.03, "cell_moment_muB": {"r²SCAN+rVV10": 0.0, "HSE06+rVV10": 0.0, "rev-vdW-DF2": 0.0, "RPBE": 0.0}, "highest_filled_and_lowest_empty_level_from_the_upper_vacuum_eV": {"r²SCAN+rVV10": [-5.3, -0.99], "HSE06+rVV10": [-5.41, -1.18]}}, "top_of_the_path": {"height_A": -0.0, "nearest_neighbours_A": {"O": [2.59, 2.6, 2.6, 2.6, 2.6, 2.6], "B": [2.96, 2.96, 2.96]}, "guest_hirshfeld_moment_muB": 0.0, "guest_bader_charge_e": 0.14, "largest_move_of_a_sheet_atom_A": 0.24, "cell_moment_muB": {"r²SCAN+rVV10": 0.0, "HSE06+rVV10": 0.0, "rev-vdW-DF2": 0.0, "RPBE": 0.0}, "highest_filled_and_lowest_empty_level_from_the_upper_vacuum_eV": {"r²SCAN+rVV10": [-2.81, -0.91], "HSE06+rVV10": [-3.06, -1.11]}, "energy_of_bending_the_sheet_alone_eV": 0.09}, "path": {"about": "From above to below, in r²SCAN+rVV10. Energies count from the landing from above, and the images' include the smearing's entropy.", "steps": [{"minimum_eV": 0.0, "height_A": 2.23, "nearest_neighbours_A": {"O": [3.4, 3.4, 3.4, 3.4, 3.4, 3.4], "B": [3.68, 3.68, 3.68]}}, {"hop": "climbed", "top_eV": 1.29, "images_height_A": [2.23, 1.67, 0.88, -0.0, -0.58, -1.16, -1.95, -2.23], "images_eV": [0.0, 0.08, 0.59, 1.29, 0.91, 0.34, 0.03, 0.0], "images_cell_moment_muB": [0, 0, 0, 0, 0, 0, 0, 0]}, {"minimum_eV": 0.0, "height_A": -2.23, "nearest_neighbours_A": {"O": [3.4, 3.4, 3.4, 3.4, 3.4, 3.4], "B": [3.68, 3.68, 3.68]}}], "crosses_this_far_from_the_axis_A": 0.0}, "structures": {"about": "Cartesian positions in Å, from r²SCAN+rVV10, of the guest and of 24 of the sheet's atoms about its way.", "cell": [[14.996, 0.0, 0.0], [-7.498, 12.987, 0.0], [0.0, 0.0, 14.0]], "empty": ["B -2.44 2.88 0.00", "O -1.20 2.26 0.00", "N -2.49 4.33 0.00", "B 1.28 -3.55 0.00", "O 1.35 -2.17 0.00", "O 2.56 -0.09 0.00", "B 0.00 2.93 0.00", "O 1.20 2.26 0.00", "N 0.00 4.36 0.00", "B 2.53 -1.46 0.00", "N 3.78 -2.18 0.00", "B 3.71 0.67 0.00", "B 2.44 2.88 0.00", "N 3.68 2.13 0.00", "N 2.49 4.33 0.00", "N -4.99 -0.01 0.00", "N -3.78 -2.18 0.00", "B -3.71 0.67 0.00", "O -2.56 -0.09 0.00", "N -3.68 2.13 0.00", "B -1.28 -3.55 0.00", "N 0.00 -4.25 0.00", "B -2.53 -1.46 0.00", "O -1.35 -2.17 0.00"], "landing_from_above": ["Zn -0.01 -0.01 2.22", "B -2.44 2.88 0.00", "O -1.20 2.26 -0.01", "N -2.49 4.33 0.01", "B 1.28 -3.55 -0.01", "O 1.35 -2.17 -0.02", "O 2.55 -0.09 -0.02", "B 0.00 2.93 0.00", "O 1.20 2.26 -0.01", "N 0.00 4.36 0.01", "B 2.54 -1.46 -0.01", "N 3.78 -2.18 0.00", "B 3.71 0.67 -0.01", "B 2.44 2.88 0.00", "N 3.68 2.13 0.00", "N 2.49 4.33 0.01", "N -4.99 -0.01 -0.01", "N -3.78 -2.18 -0.01", "B -3.71 0.67 -0.01", "O -2.55 -0.09 -0.03", "N -3.68 2.13 -0.01", "B -1.28 -3.55 -0.01", "N 0.00 -4.25 -0.01", "B -2.54 -1.46 -0.02", "O -1.35 -2.17 -0.03"], "top_of_the_path": ["Zn 0.00 0.00 0.00", "B -2.45 2.90 0.10", "O -1.21 2.30 0.22", "N -2.50 4.34 0.04", "B 1.28 -3.57 -0.10", "O 1.38 -2.19 -0.11", "O 2.59 -0.10 -0.03", "B 0.00 2.96 0.18", "O 1.21 2.30 0.24", "N 0.00 4.38 0.08", "B 2.56 -1.48 -0.06", "N 3.79 -2.19 -0.03", "B 3.73 0.67 0.03", "B 2.45 2.90 0.13", "N 3.69 2.13 0.07", "N 2.50 4.34 0.07", "N -5.01 -0.01 0.00", "N -3.79 -2.19 -0.06", "B -3.73 0.67 -0.03", "O -2.59 -0.10 -0.13", "N -3.69 2.13 0.03", "B -1.29 -3.57 -0.12", "N 0.00 -4.26 -0.10", "B -2.56 -1.48 -0.13", "O -1.39 -2.19 -0.19"]}, "run_times": ["relaxation with r²SCAN+rVV10 in our DFT code (2 atoms): 4 s on 8 vCPUs (AMD EPYC).", "starting structures, relaxed by the learned potential PET-MAD-S 1.6 (68 atoms): 58 s on 4 vCPUs (AMD EPYC).", "r²SCAN+rVV10 relaxations in our DFT code, with searches for lower electronic states, 10 runs (68 to 69 atoms): 30 to 228 s each on 16 vCPUs (AMD EPYC, Intel Xeon).", "a search for resting places and paths, by the learned potential PET-MAD-S 1.6 (69 atoms): 200 s on 8 vCPUs (AMD EPYC).", "r²SCAN+rVV10 climbing elastic band in our DFT code, with a search for lower electronic states at its top (69 atoms): 669 s on 16 vCPUs (Intel Xeon).", "single points in our DFT code, with searches for lower electronic states, by r²SCAN+rVV10, rev-vdW-DF2, RPBE, 4 runs (1 to 69 atoms): 28 to 156 s each on 16 vCPUs (AMD EPYC, Intel Xeon).", "HSE06+rVV10 single point in our DFT code, started from r²SCAN+rVV10's, with searches for lower electronic states, 3 runs (68 to 69 atoms): 19 to 40 s each on one H100.", "single points in our DFT code, with searches for lower electronic states, by r²SCAN+rVV10 (68 atoms): 37 s on 16 vCPUs (AMD EPYC).", "HSE06+rVV10 single point in our DFT code, started from r²SCAN+rVV10's, with searches for lower electronic states (1 atoms): 15 s on one H200.", "r²SCAN+rVV10 relaxation of the solid metal in our DFT code (2 atoms): 17 s on 8 vCPUs (AMD EPYC)."]}